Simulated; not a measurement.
{"formula": "PbSe3", "space_group": "P2_1/m", "property": "orbital make-up of the electronic states", "method": {"name": "r²SCAN+rVV10, with Löwdin's projections of the states", "program": "our DFT code", "known_error": "In our tests on 61 crystals, our DFT code and VASP agreed within 0.05 eV on a centre and 1 point on a share nine times in ten, but another choice of orbitals often changes a share by 10 to 60% of itself, and typically moves a centre by 0.1 eV, or by 0.3 for an early metal's d and 0.7 for a metal's p."}, "notes": ["Our DFT code projects the states on free atoms' orbitals, made orthogonal by Löwdin's method, and our own script averages over energy, so counts and shares are approximate.", "A shell's centre is the mean energy of the middle 80% of its filled states, over all its element's atoms, and its marks are the means around their 10% and 90% points. Its count includes its share of the bonds, so a formally empty shell has one too.", "Energies are from the valence-band top, and states are counted down to −17 eV. A shell may have gaps between its marks, so its centre is a mean and needn't be a level. Weight in a distant band can pull a mark far out, and the centre too.", "The shares of the highest filled and the lowest empty state are means over any states that are degenerate with them. Those within 0.3 eV can differ, since a flatter band nearby can outweigh that state.", "The rest of the states lies in shells that aren't named, such as most elements' outer s, or in no orbital, as between the atoms.", "These states are calculated without spin–orbit coupling, which would split Pb 6p and Se 4p.", "The remaining notes are on the crystal's structure and ground state.", "Without spin–orbit coupling, the gap in r²SCAN+rVV10 of a compound of Pb, Bi or Po can be far wider than the real one, as it is in PbTe and Bi₂Te₃."], "caution": "The crystal's structure or ground state is in some doubt; see the notes after the results.", "values": {"filled_shells": {"Pb 6s": {"electrons_per_atom": 1.9, "centre_eV": -7.3, "lower_mark_eV": -9.7, "upper_mark_eV": -1.5}, "Pb 6p": {"electrons_per_atom": 1.7, "centre_eV": null, "lower_mark_eV": null, "upper_mark_eV": -1.2}, "Se 4p": {"electrons_per_atom": 4.2, "centre_eV": -3.05, "lower_mark_eV": -6.6, "upper_mark_eV": -1.1}}, "shares_within_0.3_eV_of_the_valence_band_top_percent": {"Se 4p": 74, "Pb 6s": 17, "Pb 6p": 6, "the rest": 2}, "shares_within_0.3_eV_of_the_conduction_band_bottom_percent": {"Se 4p": 83, "Pb 6p": 8, "Pb 6s": 3, "the rest": 6}, "shares_of_the_highest_filled_state_percent": {"Se 4p": 74, "Pb 6s": 20, "Pb 6p": 4, "the rest": 2}, "shares_of_the_lowest_empty_state_percent": {"Se 4p": 79, "Pb 6p": 12, "Pb 6s": 1, "the rest": 8}}, "structure": {"cell": {"a": 6.066, "b": 4.195, "c": 9.632, "beta": 105.53}, "sites": [["Pb", "2e", 0.2191, 0.25, 0.4126], ["Se", "2e", 0.6929, 0.25, 0.3772], ["Se", "2e", 0.7371, 0.25, -0.0548], ["Se", "2e", 1.0277, 0.25, 0.8506]], "relaxed_in": "r²SCAN+rVV10", "starting_structure": "a calculated one from the Alexandria database"}, "ground_state": {"method": "r²SCAN+rVV10", "program": "our DFT code", "energy_above_hull_meV_per_atom": 93, "magnetic_order": "none"}, "notes_on_the_results": {"notes": ["Part of Pb 6p lies far down, among the s bands, which pull its lower mark down to −12.3 eV, and can pull its centre too, which comes out at −3.75 eV, so neither is given as a value.", "The remaining notes are on the crystal's structure and ground state.", "The crystal's relaxation moved far from the starting structure."]}, "run_times": {"this_property": ["Our DFT code, r²SCAN+rVV10 single point with density of states (8 atoms, 140 k-points, 780-point k-mesh for the density of states): 17 s on 16 vCPUs (AMD EPYC)."]}}